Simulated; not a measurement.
{"formula": "SrC2O2N2", "space_group": "R3c", "property": "large polarons", "method": {"name": "r²SCAN, by Fröhlich's model and Feynman's solution of it, from the band masses, the Born charges and the vibrations at Γ", "program": "dft", "known_error": "In our tests on six simple semiconductors and halides, the electrons' coupling lay within 20% of the value that follows from measurements in five (listed by Devreese, arXiv:cond-mat/0004497) and was half of it in CuCl (whose measured phonon we took from memory), and holes, edges of d or f bands and compounds of Pb, Bi or Po weren't tested."}, "notes": ["Masses are in electron masses, at the polar phonons' energy from each band edge, and α is the Fröhlich coupling. The model leaves out short-range forces, which can trap a carrier whatever its α.", "Here k is in the reciprocal vectors of the cell that is given.", "The remaining notes are on the crystal's structure and ground state.", "The gap in r²SCAN is typically 20 to 30% too narrow, by our tests."], "caution": "Some of these results are doubtful; see the notes after them.", "structure": {"cell": {"a": 11.914, "c": 12.56}, "sites": [["Sr", "18b", 0.0049, 0.3573, 0], ["C", "18b", 0.1204, 0.022, 0.1416], ["C", "18b", 0.1263, 0.0423, 0.8811], ["O", "18b", 0.141, 0.4278, 0.8132], ["O", "18b", 0.1704, 0.4175, 0.5421], ["N", "18b", 0.023, 0.1247, 0.6405], ["N", "18b", 0.0442, 0.1306, 0.3827]], "relaxed_in": "r²SCAN", "starting_structure": "a measured one from the Crystallography Open Database"}, "values": {"electron_frohlich_coupling": 8.16, "electron_polaron_binding_meV": null, "electron_polaron_mass_m_e": null, "hole_frohlich_coupling": 11.6, "hole_polaron_binding_meV": null, "hole_polaron_mass_m_e": null, "mean_longitudinal_polar_phonon_meV": 36}, "ground_state": {"method": "r²SCAN", "program": "dft", "energy_above_hull_meV_per_atom": 0, "magnetic_order": "none"}, "notes_on_the_results": {"notes": ["ε∞ is 3.01 and ε₀ is 8.87, and 1/ε∞ − 1/ε₀, as a mean over directions, is 0.223. The longitudinal polar modes that screen most lie between 13 and 195 meV. One mean stands for them only roughly.", "Electrons, at the zone-boundary point k = (0.5, 0.5, 0): the conductivity mass is 2.9, and α uses ⟨√m⟩² = 3.1. Summed over the polar modes, α is 8.16, and with a mean phonon of 37 meV the length √(ħ/2mω) is 5.8 Å. The polaron is bound by 368 meV, and its mass is 170. With the band's anisotropy, the coupling adds to the polaron's mass, to first order, as α = 11.02 would in a round band. By direction and band, the masses run from about 1.3 to 11 or more, so one mass stands for them only roughly. The polaron's binding and mass count as no value, since so strongly coupled a carrier may well trap itself and hop, which a large polaron's model doesn't describe.", "Holes, at Γ: the conductivity mass is 3.9, and α uses ⟨√m⟩² = 6.7, over 2 bands. Summed over the polar modes, α is 11.55, and with a mean phonon of 38 meV the length √(ħ/2mω) is 3.9 Å. The polaron is bound by 645 meV, and its mass is 2500. With the band's anisotropy, the coupling adds to the polaron's mass, to first order, as α = 20.38 would in a round band. The bands' mixing, which is left out, would make the polaron heavier. By direction and band, the masses run from about 1.4 to 33 or more, so one mass stands for them only roughly. The polaron's binding and mass count as no value, since so strongly coupled a carrier may well trap itself and hop, which a large polaron's model doesn't describe. Many carriers would lie further from the edge than the band was followed, so the conductivity mass and the polaron's mass are rough. At the zone-boundary point k = (0.5, 0.5, 0) the valence bands are within 0.03 eV of this edge, which a parabola with that conductivity mass wouldn't be, so the holes' values are rough.", "Each band within 0.12 eV of an edge is calculated out to 0.4 Å⁻¹ from it, and interpolated smoothly between the calculated directions. The conductivity mass is from the carriers' mean squared speed in those bands, by Boltzmann's weights. Their kT is set to two fifths of the phonons' energy, so that a parabolic band's current would be carried at that energy.", "For the coupling and the range of masses, a band is taken as a parabola in each direction, which understates α and the polaron's mass where it flattens further out. Where it doesn't reach the phonons' energy, the parabola is fitted where it comes nearest to that, and is rough. In the coupling, a split-off band counts by its Boltzmann factor at 300 K, or is left out if it's over 0.04 eV away and flat in some direction. A polaron's mass is the conductivity mass times the factor that Feynman's whole solution gives for the ellipsoid that best fits its band.", "The stiffness against its softest strain is too small, or too uncertain, to tell whether the structure is mechanically stable."]}, "run_times": {"this_property": ["r²SCAN DFPT Γ-point phonons, permittivity and Born charges with their ground state (42 atoms, 3×3×3 k-mesh, further k-points of its own for the field's response): 3.0 min on 16 vCPUs (AMD EPYC).", "r²SCAN single point with band energies, 2 runs (42 atoms, 3×3×3 k-mesh): 37 s (bands at 56 k-points) and 71 s (bands at 105 k-points) on 16 vCPUs (AMD EPYC).", "Together these used 77 vCPU-minutes."]}}